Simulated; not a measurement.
{"formula": "TiFe4Si2", "space_group": "P4_2/mnm", "property": "magnetocrystalline anisotropy and orbital moments", "method": {"name": "r²SCAN with spin–orbit coupling, in the projected form, by second variation, summed by tetrahedra, without the spins' canting", "program": "dft", "known_error": "On 20 ferromagnetic metals in our tests, given their measured structures and orders, it had the measured easy direction for 16 and the anisotropy constant within a factor of two for 10, but another order can reverse its sign. r²SCAN has no unique form for spins that can tilt. On 60 random magnets with small cells, in the DFT code but with smearing, older PAW data and coarser k-meshes, the spin–orbit part in its multicollinear form, which we trust less, differed from the projected form's by a median of 21%, and had the other sign for 6."}, "notes": ["The anisotropy is for 0 K, and includes the dipolar energy. We haven't tested the orbital moments against measurements.", "The remaining notes are on the crystal's structure and ground state.", "r²SCAN puts the magnetic metals Cr, Fe and Co too low in energy beside many of their compounds, so one that has been made can seem unstable, most of all where that element is among its competing phases.", "r²SCAN can give a metal moments that are too large, or that the real one lacks, and can choose the wrong order."], "values": {"anisotropy_constant_MJ_per_m3": -1.65, "anisotropy_energy_meV_per_magnetic_atom": -0.23, "easy_plane_at_right_angles_to": "c", "direction_is_clear_of_the_k_point_error": true, "field_that_turns_it_out_of_the_plane_T": 3.6, "spin_magnetisation_T": 1.15, "orbital_moments_μB": {"spins along c": {"Ti": -0.019, "Fe": 0.05}, "spins along a": {"Ti": -0.017, "Fe": 0.062}}}, "structure": {"cell": {"a": 6.749, "c": 3.893}, "sites": [["Ti", "2a", 0, 0, 0], ["Fe", "8i", 0.14, 0.6067, 0], ["Si", "4f", 0.2882, 0.2882, 0]], "relaxed_in": "r²SCAN", "starting_structure": "a guess, made by putting other elements into a structure that a learned potential had relaxed, and scaling its cell"}, "ground_state": {"method": "r²SCAN", "program": "dft", "energy_above_hull_meV_per_atom": 121, "magnetic_order": "ferromagnetic"}, "notes_on_the_results": {"notes": ["Spin–orbit coupling is added to the collinear state by second variation. In r²SCAN the spin moments within atomic spheres are Ti −0.25, Fe 2.37, Si −0.06 μB.", "The spins lie in the plane at right angles to c. Along c they cost 0.228 meV per magnetic atom more, so K = −1.65 MJ/m³, to within about 0.07 from the k-points and how they are summed.", "In meV per magnetic atom, the energy along a less that along c is made of −0.221 from spin–orbit coupling in second variation with smearing, −0.018 from removing the smearing and +0.011 from the dipolar fields between the atoms (without a sample's shape). Half the change in each element's spin–orbit energy is Ti +0.000, Fe −0.218, Si +0.000. That splits what two elements cause together equally between them, and would add up to the first part if second order were exact.", "Orbital moments are means over a site's atoms, projected on orthogonalised (Löwdin) atomic orbitals, in second variation, and positive where parallel to the atom's spin.", "As a magnet it has no easy axis, and so no magnetic hardness.", "The dipolar part is summed over the spin density of the run without spin–orbit coupling. It leaves out each atom's field on itself, taking an atom to be all the points that lie nearest to it.", "In its projected form, r²SCAN sees the spin density only along the direction that is being tested, so a tilt of the spins away from that direction has no exchange field. Symmetry lets the spins cant when they lie along some of these directions. The projected form leaves out the energy of that canting, which can exceed the whole anisotropy, and reverse its sign.", "The finest k-mesh has 2,000 points. The directions' energies are summed on it by tetrahedra, which have no smearing but converge more slowly with the k-mesh. The density, the spin and orbital moments and the elements' shares have a Gaussian smearing of 0.1 eV. The PAW data and the cutoff, of 561 eV, are the defaults of the DFT code."]}, "run_times": {"this_property": ["r²SCAN single point (14 atoms, 250 k-points, spin-polarised): 30 s on 4 vCPUs (Intel Xeon).", "NumPy and SciPy, dipolar sum over the spin density: 9 s on 4 vCPUs (Intel Xeon).", "r²SCAN single point with force-theorem magnetic anisotropy, continued from the converged state (14 atoms, 250 k-points, 2,000-point k-mesh for the non-self-consistent bands, spin-polarised): 5.2 min on 4 vCPUs (Intel Xeon).", "Together these used 23 vCPU-minutes."]}}